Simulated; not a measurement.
{"formula": "K3TaF8", "space_group": "P6_3mc", "property": "lattice thermal conductivity", "of": {"temperature_K": 300}, "method": {"name": "the phonons' Boltzmann equation with three-phonon, four-phonon and isotope scattering, and wave-like tunnelling between branches, on forces from r²SCAN", "program": "The DFT code, phono3py 4.13 and FourPhonon 1.3, with our own scripts for the force constants", "known_error": "In our tests near 300 K, some in PBEsol, crystals that were too anharmonic for this method or had imaginary modes came out at 0.3 to 4 times the measured value."}, "notes": ["An element's sites are numbered in the order in which the structure lists them.", "Wavevectors q are in the reciprocal axes of the conventional cell.", "The values leave out spin–orbit coupling.", "The remaining notes are on the crystal's structure and ground state.", "The gap of a halide in r²SCAN is typically 25 to 35% too narrow, by our tests."], "caution": "Some of these results are doubtful; see the notes after them.", "values": {"conductivity_W_per_m_K": null}, "structure": {"cell": {"a": 8.227, "c": 6.242}, "sites": [["K", "6c", 0.1542, 0.8458, 0], ["Ta", "2b", "1/3", "2/3", 0.4953], ["F", "2a", 0, 0, 0.258], ["F", "2b", "1/3", "2/3", 0.8099], ["F", "6c", 0.2008, 0.7992, 0.5733], ["F", "6c", 0.438, 0.562, 0.2889]], "relaxed_in": "r²SCAN", "starting_structure": "a measured one from the Crystallography Open Database"}, "ground_state": {"method": "r²SCAN", "program": "dft", "energy_above_hull_meV_per_atom": 0, "magnetic_order": "none"}, "notes_on_the_results": {"notes": ["The conductivity isn't settled, since at 300 K the calculated widths of its phonons are on average 10.6% of their frequencies, and we trust this perturbation theory only up to 8%. Without four-phonon scattering, whose calculated rates are unsure once they are so high, the mean width would be 5.8%. The fitted force constants give no imaginary phonon.", "The solution itself came to 0.56 W/(m K), as a mean over directions. That and the figures below may be far off, and count as no values. In our tests, crystals that were too anharmonic mostly came out at 0.4 to 0.9 times their measured conductivities, but CuI at 4 times. The force constants were fitted to the forces in 58 randomly displaced supercells, with Born charges found by perturbation theory with r²SCAN.", "By direction, the solution came to 0.54 W/(m K) in the plane of a and b, and 0.61 along c.", "The heat capacity is 2.34 MJ/(m³ K). In displacements as large as classical thermal motion's, the cubic forces are 19% of the harmonic ones. The strongest bonds set that figure, which says little of a loosely held atom. Over all the modes, most of which carry little heat, the phonons' widths are on average 10.6% of their frequencies, and would be 5.8% without four-phonon scattering. Four-phonon collisions make 30% of the scattering of those that carry the heat.", "Half of the heat is carried by phonons below 33 cm⁻¹, and nine tenths below 279, in a spectrum that reaches 634 and whose widest gap runs from 383 to 450. Half is carried by free paths of over 6.0 nm, in modes that hold 0.55% of the heat capacity. Half is carried by phonons that are faster than 1.7 km/s, and half by those that live longer than 2.6 ps. These medians follow whichever modes still carry the heat, so more scattering can raise them.", "By frequency, in steps of 100 cm⁻¹ from zero, the shares of the heat are 80, 6, 5, 2, 1 and 6%. By branch, counted from the lowest at each wavevector, the first 6 carry 22, 22, 28, 2, 0 and 1%, and the other 66 together 26%.", "These are the 8 modes with the largest shares of the heat on this mesh of 175 wavevectors, each with its number of equivalent wavevectors, its frequency, speed and lifetime, and their joint share: branch 3 at q = (1/5, 0, 0), ×6, 33 cm⁻¹, 3.1 km/s, 4.7 ps, 11.9%; branch 1 at q = (1/5, 0, 0), ×6, 17 cm⁻¹, 1.7 km/s, 10 ps, 7.9%; branch 3 at q = (0, 0, 1/7), ×2, 26 cm⁻¹, 3.2 km/s, 9.7 ps, 7.3%; branch 3 at q = (1/5, 0, 1/7), ×12, 39 cm⁻¹, 2.6 km/s, 2.6 ps, 7.2%; branch 2 at q = (1/5, 0, 1/7), ×12, 23 cm⁻¹, 1.7 km/s, 5.7 ps, 7.0%; branch 1 at q = (1/5, 0, 1/7), ×12, 22 cm⁻¹, 1.7 km/s, 4.1 ps, 4.9%; branch 2 at q = (1/5, 0, 0), ×6, 17 cm⁻¹, 1.7 km/s, 5.7 ps, 4.4%; branch 1 at q = (0, 0, 1/7), ×2, 14 cm⁻¹, 1.8 km/s, 9.2 ps, 2.1%. The modes nearest Γ also stand for the longer waves that the mesh misses, so their shares, and those of the lowest frequencies, depend on the mesh. The four-phonon rates are sampled at random, so the lifetime and share of a mode that is scattered mostly that way can be far off.", "It would be 28% higher without four-phonon scattering, the same with one isotope of each element, and the same by relaxation times, which treat every collision as resisting the flow. Tunnelling between modes gives 49% of it, or 0.27 W/(m K), which is left out of the shares of the heat above. Our own correction for the longest sound waves, which phono3py's mesh samples poorly, gives 11% of the conductivity. In grains of 100 nm, whose walls scatter every phonon, it is 0.54 W/(m K), or 96% as much. That includes 0.27 W/(m K) of tunnelling, which was calculated again with the walls' scattering added to the modes' widths. Of the heat in those grains, tunnelling aside, half is carried below 33 cm⁻¹ and nine tenths below 294, and the lowest three branches carry 68%. With tunnelling, the conductivity within such a grain is 0.52 W/(m K) along a, 0.52 along b and 0.58 along c. Tunnelling isn't calculated again for the mean values without four-phonon scattering and with one isotope of each element, but is held at 0.27 W/(m K).", "By the fitted force constants, the lowest optical mode at Γ is 48 cm⁻¹, with 65% of its kinetic energy on F (55% on F4 and 10% on F3) and 28% on Ta; and the lowest mode of the waves that double the cell, at M, is 35 cm⁻¹, moving the atoms mostly along c, with 50% of its kinetic energy on Ta, 37% on F (16% on F4 and 15% on F3) and 13% on K. Under 40 cm⁻¹ the fit can be off by tens of cm⁻¹, and can hide a weak instability. A mode can be low because its atoms are heavy, so these shares needn't show which atom is held most loosely.", "At 300 K its phonons are strongly damped. Heat then also shifts their frequencies, which is left out, and can change the value by a third or more.", "A separate calculation of its harmonic spectrum, by frozen waves, found no imaginary mode at its own wavevectors."]}, "run_times": {"this_property": ["Drawing of randomly displaced supercells: 2 s on 4 vCPUs (Intel Xeon).", "r²SCAN single point, 60 runs: from 7 s (96 atoms, 2 k-points) to 39 s (120 atoms, 2×2×2 k-mesh) on 16 vCPUs (AMD EPYC), summing to 15 min.", "r²SCAN single point, 2 runs (72 atoms, 2 k-points): 18 to 19 s each on 4 vCPUs (AMD EPYC).", "r²SCAN DFPT permittivity and Born charges with their ground state (24 atoms, 36 k-points, further k-points of its own for the field's response): 16 s on 16 vCPUs (AMD EPYC).", "phono3py and FourPhonon, phonon Boltzmann transport with three-phonon scattering and randomly sampled four-phonon processes, after a fit of force constants to given forces (24 atoms, 175 three-phonon q-points): 1.9 min on 16 vCPUs (AMD EPYC).", "Together these used 4.6 vCPU-hours."]}}